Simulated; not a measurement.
{"formula": "MgSiAs2", "space_group": "I-42d", "property": "Seebeck coefficient against doping and temperature", "of": {"carriers": "electrons"}, "method": {"name": "Boltzmann equation at a constant relaxation time, on HSE06's bands with spin–orbit coupling, as our own script fitted them to its levels and r²SCAN's", "program": "The DFT code and BoltzTraP2 26.3.1", "known_error": "In our only tests with gaps over 1 eV in r²SCAN, on three oxides and TiCoSb, whose gaps reach 2.2 eV, it fell short of all 14 measured coefficients, typically by a third."}, "notes": ["BoltzTraP2 interpolated the bands from 173 k-points that symmetry leaves distinct, and misses further points near the edges by about 2 meV.", "Each mass is that of one parabolic band with as many electrons and the same conductivity or Seebeck coefficient.", "The values without an axis are for grains of all orientations side by side.", "While one sign of carrier conducts, the coefficient depends on how the relaxation time changes with energy, and not on its length. The second set of values has scattering in proportion to the density of states, which in doped crystals missed measurements by more, nearly always falling short, and sometimes had the wrong sign.", "Doping only moves the Fermi level in the static crystal's bands, which is crude at 10²¹ per cm³. Phonon drag and polarons are left out, and whether the crystal can be so doped or so heated isn't calculated.", "The remaining notes are on the crystal's structure and ground state.", "The gap in r²SCAN is typically 20 to 30% too narrow, by our tests."], "caution": "Some of these results are doubtful; see the notes after them.", "structure": {"cell": {"a": 5.917, "c": 10.686}, "sites": [["Mg", "4a", 0, 0, 0], ["Si", "4b", 0, 0, 0.5], ["As", "8d", 0.2865, 0.25, 0.125]], "relaxed_in": "r²SCAN", "starting_structure": "a calculated one from the Materials Project"}, "values": {"net_doping_per_cm3": [1e+18, 1e+19, 1e+20, 1e+21], "seebeck_coefficient_microvolt_per_K": {"300 K": [-356, -171, -56, null], "600 K": [-456, -264, -124, null], "900 K": [-537, -344, -186, null]}, "seebeck_coefficient_with_scattering_by_density_of_states_microvolt_per_K": {"300 K": [-305, -129, -18, null], "600 K": [-393, -202, -43, null], "900 K": [-446, -251, -79, null]}, "seebeck_coefficient_by_axis_microvolt_per_K": {"a": {"300 K": [-354, -170, -53, null], "600 K": [-452, -260, -117, null], "900 K": [-529, -336, -177, null]}, "c": {"300 K": [-358, -174, -61, null], "600 K": [-464, -273, -138, null], "900 K": [-554, -360, -203, null]}}, "conductivity_over_relaxation_time_1e18_per_ohm_m_s": {"300 K": [0.081, 0.8, 7.3, null], "600 K": [0.077, 0.77, 7.2, null], "900 K": [0.073, 0.73, 6.9, null]}, "conductivity_over_relaxation_time_by_axis_1e18_per_ohm_m_s": {"a": {"300 K": [0.086, 0.84, 7.5, null], "600 K": [0.081, 0.8, 7.3, null], "900 K": [0.075, 0.74, 6.8, null]}, "c": {"300 K": [0.071, 0.7, 6.9, null], "600 K": [0.07, 0.7, 7.1, null], "900 K": [0.071, 0.71, 7.2, null]}}, "undoped_seebeck_coefficient_microvolt_per_K": {"900 K": -294}, "undoped_seebeck_coefficient_with_scattering_by_density_of_states_microvolt_per_K": {"900 K": -684}, "undoped_seebeck_coefficient_by_axis_microvolt_per_K": {"a": {"900 K": -329}, "c": {"900 K": -226}}, "undoped_conductivity_over_relaxation_time_1e18_per_ohm_m_s": {"900 K": 6.6e-05}, "undoped_conductivity_over_relaxation_time_by_axis_1e18_per_ohm_m_s": {"a": {"900 K": 6.6e-05}, "c": {"900 K": 6.7e-05}}, "undoped_carriers_of_each_sign_per_cm3": {"900 K": 590000000000000.0}, "fermi_level_above_the_conduction_band_bottom_eV": {"300 K": [-0.04, 0.04, 0.21, null], "600 K": [-0.14, -0.01, 0.19, null], "900 K": [-0.27, -0.08, 0.15, null]}, "conductivity_mass_in_electron_masses": {"300 K": [0.35, 0.35, 0.39, null], "600 K": [0.36, 0.37, 0.39, null], "900 K": [0.38, 0.39, 0.41, null]}, "seebeck_mass_in_electron_masses": {"300 K": [0.34, 0.34, 0.41, null], "600 K": [0.37, 0.38, 0.51, null], "900 K": [0.47, 0.48, 0.61, null]}, "highest_power_factor_over_relaxation_time_1e10_W_per_m_K2_s": {"300 K": 6.5, "600 K": 23, "900 K": 51}, "doping_at_that_power_factor_per_cm3": {"300 K": 3e+20, "600 K": 8e+20, "900 K": 1e+21}, "seebeck_coefficient_at_that_power_factor_microvolt_per_K": {"300 K": -53, "600 K": -68, "900 K": -97}, "with_a_coefficient_of_at_least_100_microvolt_per_K": {"highest_power_factor_over_relaxation_time_1e10_W_per_m_K2_s": {"300 K": 2.4, "600 K": 19, "900 K": 50}, "doping_at_that_power_factor_per_cm3": {"300 K": 2e+19, "600 K": 3e+20, "900 K": 9e+20}, "seebeck_coefficient_at_that_power_factor_microvolt_per_K": {"300 K": -131, "600 K": -101, "900 K": -100}}, "gap_of_these_bands_eV": 1.76}, "ground_state": {"method": "r²SCAN", "program": "dft", "energy_above_hull_meV_per_atom": 0, "magnetic_order": "none"}, "notes_on_the_results": {"notes": ["The bands are r²SCAN's, corrected by a fit to HSE06's own levels at 40 k-points. Near the edges the fit misses a point that is left out of it by about 1 meV, on average.", "The bands have a gap of 1.76 eV, against a gap of 1.48 eV in r²SCAN with spin–orbit coupling.", "Within 0.3 eV of their bottom, the conduction bands have minima at Γ (one valley) and at a point near k = (0.15, 0, 0.99) (4 valleys, 0.28 eV higher). Here k is in the reciprocal axes of the conventional cell. Valleys with a barrier of under 15 meV between them count as one.", "The undoped values hang on the gap, and the coefficient above all on the assumption that electrons and holes have the same relaxation time. At 900 K they hold only for a perfect crystal, since a real one's defects can outnumber so few carriers. At 900 K the coefficient can be tens of μV/K off, since the sums count no state over 18 kT from the Fermi level. At 300 and 600 K the gap is too wide for the sums to give them.", "A null Seebeck coefficient at one doping is where the Fermi level would lie over 0.5 eV beyond the gap, which wasn't calculated.", "The highest power factor is sought among the dopings of 10¹⁷ to 10²¹ per cm³ that give the coefficient the carriers' own sign, and leave the Fermi level within 0.5 eV of the gap. At 600 and 900 K it is still rising at one of those limits. At 300, 600 and 900 K its coefficient is under 100 μV/K in size, so the carriers' own conduction of heat would leave a poor thermoelectric."]}, "run_times": {"this_property": ["r²SCAN+SOC single point with band energies, 3 runs (8 atoms, 75 k-points): from 25 s (bands at 27 k-points) to 56 s (bands at 96 k-points) on 16 vCPUs (AMD EPYC), summing to 1.8 min.", "r²SCAN+SOC single point with band energies, 2 runs (8 atoms, 75 k-points): 23 s (bands at 6 k-points) and 24 s (bands at 3 k-points) on 4 vCPUs (AMD EPYC).", "Gaussian-process model of a hybrid's correction to the bands, 3 runs: 1 s each on 4 vCPUs (Intel Xeon), summing to 3 s.", "HSE06+SOC single point with band energies, 2 runs (8 atoms, 3×3×3 k-mesh, light settings): 2.5 min (bands at 15 k-points) and 3.6 min (bands at 19 k-points) on 16 vCPUs (AMD EPYC).", "BoltzTraP2, band interpolation and Boltzmann transport (8 atoms, 16 bands, 173 irreducible k-points): 10 s on 4 vCPUs (Intel Xeon).", "BoltzTraP2, band interpolation and search for valleys (8 atoms, 16 bands, 173 irreducible k-points): 8 s on 4 vCPUs (Intel Xeon).", "Together these used 2.2 vCPU-hours."]}}